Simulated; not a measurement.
{"formula": "V2Ru5Ir", "space_group": "Amm2", "property": "plasma frequency and Fermi velocity", "method": {"name": "r²SCAN", "program": "The DFT code and BoltzTraP2 26.3.1", "known_error": "In our tests on 28 metals, its plasma frequencies missed the measured ones by 13% in the median and were mostly too high, most of all in the magnets Fe and FeSn, at 1.7 and 2.6 times the measured."}, "notes": ["BoltzTraP2 interpolated the bands from 806 irreducible k-points. The sums over the Fermi surface are at 300 K, without spin–orbit coupling. The plasma frequency is Drude's, unscreened. All electrons are taken to have one mean free path λ, which isn't calculated. Correlations that make electrons heavier are left out.", "These are the figures of the magnetic order that is given, and can change much with that order.", "The remaining notes are on the crystal's structure and ground state.", "r²SCAN can give a metal moments that are too large, or that the real one lacks, and can choose the wrong order."], "caution": "The crystal's structure or ground state is in some doubt; see the notes after the results.", "structure": {"cell": {"a": 4.25, "b": 5.414, "c": 9.392}, "sites": [["V", "2a", 0, 0, 0], ["V", "2b", 0.5, 0, 0.3324], ["Ru", "2a", 0, 0, 0.4963], ["Ru", "4d", 0, 0.2439, 0.2485], ["Ru", "4e", 0.5, 0.2449, 0.0832], ["Ir", "2b", 0.5, 0, 0.8349]], "relaxed_in": "r²SCAN", "starting_structure": "a calculated one from the Open Quantum Materials Database"}, "values": {"plasma_frequency_eV": 4.88, "rms_fermi_velocity_1e5_m_per_s": 3.48, "resistivity_times_mean_free_path_1e-16_ohm_m2": 7.86, "lowest_plasma_frequency_eV": 4.28, "highest_plasma_frequency_eV": 5.8, "resistivity_times_mean_free_path_along_best_axis_1e-16_ohm_m2": 5.46, "resistivity_times_mean_free_path_along_worst_axis_1e-16_ohm_m2": 10.3, "spin_polarisation_of_current_percent": 20}, "ground_state": {"method": "r²SCAN", "program": "dft", "energy_above_hull_meV_per_atom": 45, "magnetic_order": "ferromagnetic"}, "notes_on_the_results": {"notes": ["The plasma frequency is 5.80 eV along a, 4.43 along b and 4.28 along c, with a root mean square of 4.88.", "The resistivity times λ is 5.46 × 10⁻¹⁶ Ω m² along a, 9.84 along b and 10.3 along c, with a harmonic mean of 7.86.", "The mean plasma frequency is 3.79 eV for the majority spin and 3.08 eV for the minority spin, which add in squares. In these sums the two spins have 0.57 and 0.45 states per eV and atom, with root-mean-square velocities of 3.60 and 3.32 × 10⁵ m/s. With one relaxation time, the current's spin polarisation is 20%, in favour of the majority spin.", "The remaining notes are on the crystal's structure and ground state.", "Another structure of this formula, one from Alexandria in space group Cm, lies 28 meV per atom below the crystal."]}, "run_times": {"this_property": ["r²SCAN single point with band energies, 6 runs (8 atoms, 864 k-points, spin-polarised): from 53 s (bands at 125 k-points) to 1.7 min (bands at 301 k-points) on 16 vCPUs (Intel Xeon), summing to 6.8 min.", "BoltzTraP2, band interpolation and Boltzmann transport, 3 runs (8 atoms, 20 bands): from 11 s (125 irreducible k-points) to 16 s (301 irreducible k-points) on 4 vCPUs (AMD EPYC), summing to 41 s.", "Together these used 1.9 vCPU-hours."]}}